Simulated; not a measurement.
{"series": "Permittivity and gap: perovskite LaAlO₃, as a (hkl) film at +2% biaxial strain", "what_changes": "the film's plane", "about": "These values are gathered from the members' own records, and the series may have further members that aren't given here. A pair of members is compared in the methods that have both. The methods disagree on it if two put it in opposite orders, each by more than any stated margin, and it's otherwise too close to tell if one is within that margin. Signs are counted likewise. A percentage is null where the mean size is within the margin. Agreement between methods doesn't show that they're right.", "quantities": [{"quantity": "1000 over the static permittivity normal to the film", "methods_and_checks": ["DFT in VASP at 0 K, in small ordered cells, from structures that the learned potential PET-MAD proposed. Each functional has its own relaxations. A ferroelectric cell's permittivity is that of one frozen domain. So a dopant or strain that makes it more polar can lower it here, and yet raise it at room temperature, by bringing the Curie point nearer. No such permittivity has a check against measurements. Of the checks against measurements that bear on such cells, r²SCAN+rVV10 passed 2 and missed 1, as the members' records say."], "members": [{"member": "(001)", "r²SCAN+rVV10": 41.6, "PBEsol": 40.5, "LDA": 42.5}, {"member": "(110)", "r²SCAN+rVV10": 38.4, "PBEsol": 36.3, "LDA": 39.2}, {"member": "(111)", "r²SCAN+rVV10": 35.9, "PBEsol": 33.0, "LDA": 36.0}], "agreement": {"margin": 0.5, "all methods": {"on_each_member's_sign": {"agree": 3, "disagree": 0}, "on_each_pair's_order": {"agree": 3, "disagree": 0}}, "PBEsol against r²SCAN+rVV10": {"on_each_member's_sign": {"agree": 3, "disagree": 0}, "on_each_pair's_order": {"agree": 3, "disagree": 0}, "mean_difference": -2.03, "mean_absolute_difference_as_percent_of_the_mean_size": 5.3, "mean_absolute_difference_in_changes_between_members_as_percent_of_their_mean_size": 31.6}, "LDA against r²SCAN+rVV10": {"on_each_member's_sign": {"agree": 3, "disagree": 0}, "on_each_pair's_order": {"agree": 3, "disagree": 0}, "mean_difference": 0.6, "mean_absolute_difference_as_percent_of_the_mean_size": 1.6, "mean_absolute_difference_in_changes_between_members_as_percent_of_their_mean_size": 14.0}}}, {"quantity": "1000 over the mean static permittivity", "methods_and_checks": ["DFT in VASP at 0 K, in small ordered cells, from structures that the learned potential PET-MAD proposed. Each functional has its own relaxations. A ferroelectric cell's permittivity is that of one frozen domain. So a dopant or strain that makes it more polar can lower it here, and yet raise it at room temperature, by bringing the Curie point nearer. No such permittivity has a check against measurements. Of the checks against measurements that bear on such cells, r²SCAN+rVV10 passed 2 and missed 1, as the members' records say."], "members": [{"member": "(001)", "r²SCAN+rVV10": 34.2, "PBEsol": 33.2, "LDA": 35.5}, {"member": "(110)", "r²SCAN+rVV10": 34.6, "PBEsol": 33.8, "LDA": 36.0}, {"member": "(111)", "r²SCAN+rVV10": 35.6, "PBEsol": 34.9, "LDA": 37.2}], "agreement": {"margin": 0.5, "all methods": {"on_each_member's_sign": {"agree": 3, "disagree": 0}, "on_each_pair's_order": {"agree": 2, "disagree": 0, "too_close_to_tell": 1}}, "PBEsol against r²SCAN+rVV10": {"on_each_member's_sign": {"agree": 3, "disagree": 0}, "on_each_pair's_order": {"agree": 2, "disagree": 0, "too_close_to_tell": 1}, "mean_difference": -0.833, "mean_absolute_difference_as_percent_of_the_mean_size": 2.4, "mean_absolute_difference_in_changes_between_members_as_percent_of_their_mean_size": 21.4}, "LDA against r²SCAN+rVV10": {"on_each_member's_sign": {"agree": 3, "disagree": 0}, "on_each_pair's_order": {"agree": 2, "disagree": 0, "too_close_to_tell": 1}, "mean_difference": 1.43, "mean_absolute_difference_as_percent_of_the_mean_size": 4.1, "mean_absolute_difference_in_changes_between_members_as_percent_of_their_mean_size": 21.4}}}, {"quantity": "the permittivity between fields of ±1 MV/cm normal to the film", "methods_and_checks": ["DFT in VASP at 0 K, in small ordered cells, from structures that the learned potential PET-MAD proposed. Each functional has its own relaxations. For such cells it has no check against measurements."], "members": [{"member": "(001)", "r²SCAN+rVV10": 24.1, "PBEsol": 24.7, "LDA": 23.6}, {"member": "(110)", "r²SCAN+rVV10": 26.0, "PBEsol": 27.5, "LDA": 25.6}, {"member": "(111)", "r²SCAN+rVV10": 27.9, "PBEsol": 30.3, "LDA": 27.7}], "agreement": {"margin": 0.8, "all methods": {"on_each_member's_sign": {"agree": 3, "disagree": 0}, "on_each_pair's_order": {"agree": 3, "disagree": 0}}, "PBEsol against r²SCAN+rVV10": {"on_each_member's_sign": {"agree": 3, "disagree": 0}, "on_each_pair's_order": {"agree": 3, "disagree": 0}, "mean_difference": 1.5, "mean_absolute_difference_as_percent_of_the_mean_size": 5.8, "mean_absolute_difference_in_changes_between_members_as_percent_of_their_mean_size": 47.4}, "LDA against r²SCAN+rVV10": {"on_each_member's_sign": {"agree": 3, "disagree": 0}, "on_each_pair's_order": {"agree": 3, "disagree": 0}, "mean_difference": -0.367, "mean_absolute_difference_as_percent_of_the_mean_size": 1.4, "mean_absolute_difference_in_changes_between_members_as_percent_of_their_mean_size": 7.9}}}, {"quantity": "the gap, in eV", "methods_and_checks": ["DFT in VASP at 0 K, in small ordered cells, from structures that the learned potential PET-MAD proposed. Each functional has its own relaxations, but for the hybrids and any G₀W₀, which are on the r²SCAN+rVV10 structures. Of the checks against measurements that bear on such cells, HSE06 passed 1 and missed none, as the members' records say."], "members": [{"member": "(001)", "r²SCAN+rVV10": 3.94, "PBEsol": 3.51, "LDA": 3.5, "HSE06": 4.9, "dielectric-dependent hybrid": 5.29}, {"member": "(110)", "r²SCAN+rVV10": 4.12, "PBEsol": 3.7, "LDA": 3.65, "HSE06": 5.1, "dielectric-dependent hybrid": 5.49}, {"member": "(111)", "r²SCAN+rVV10": 4.37, "PBEsol": 3.96, "LDA": 3.91, "HSE06": 5.4, "dielectric-dependent hybrid": 5.78}], "agreement": {"margin": 0.02, "all methods": {"on_each_member's_sign": {"agree": 3, "disagree": 0}, "on_each_pair's_order": {"agree": 3, "disagree": 0}}, "PBEsol against r²SCAN+rVV10": {"on_each_member's_sign": {"agree": 3, "disagree": 0}, "on_each_pair's_order": {"agree": 3, "disagree": 0}, "mean_difference": -0.42, "mean_absolute_difference_as_percent_of_the_mean_size": 10.1, "mean_absolute_difference_in_changes_between_members_as_percent_of_their_mean_size": 4.7}, "LDA against r²SCAN+rVV10": {"on_each_member's_sign": {"agree": 3, "disagree": 0}, "on_each_pair's_order": {"agree": 3, "disagree": 0}, "mean_difference": -0.457, "mean_absolute_difference_as_percent_of_the_mean_size": 11.0, "mean_absolute_difference_in_changes_between_members_as_percent_of_their_mean_size": 7.0}, "HSE06 against r²SCAN+rVV10": {"on_each_member's_sign": {"agree": 3, "disagree": 0}, "on_each_pair's_order": {"agree": 3, "disagree": 0}, "mean_difference": 0.99, "mean_absolute_difference_as_percent_of_the_mean_size": 23.9, "mean_absolute_difference_in_changes_between_members_as_percent_of_their_mean_size": 16.3}, "dielectric-dependent hybrid against r²SCAN+rVV10": {"on_each_member's_sign": {"agree": 3, "disagree": 0}, "on_each_pair's_order": {"agree": 3, "disagree": 0}, "mean_difference": 1.38, "mean_absolute_difference_as_percent_of_the_mean_size": 33.2, "mean_absolute_difference_in_changes_between_members_as_percent_of_their_mean_size": 14.0}}}]}